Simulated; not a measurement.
{"formula": "KPaAs2", "space_group": "R-3m", "property": "refractive index and optical absorption", "method": {"name": "r²SCAN+rVV10 by independent particles, moved to HSE06's gap, without excitons, local fields, phonons or spin–orbit coupling", "program": "dft", "known_error": "In our tests on 54 crystals with direct gaps over 1.2 eV, it missed the refractive index measured below the gap by 3% on average, while Abbe numbers were about a quarter too high, and absorption near the edge was often only half the measured."}, "notes": ["If p, d or f levels of Pa form a band edge, spin–orbit coupling mixes them, which can brighten a weak or forbidden transition, though not one that parity forbids. r²SCAN+rVV10 misplaces the f levels of Pa, so the transitions from or to them are unreliable.", "The onsets share the error of HSE06's gap. In our three tests on gaps that end in an empty f level, HSE06 without spin–orbit coupling lay 0 to 1.1 eV above the measured optical gap.", "Coordinates of k are in the reciprocal axes of the conventional cell.", "The remaining notes are on the crystal's structure and ground state.", "Few compounds of Pa have been made, so a missing competing phase is likelier than usual.", "The gap in r²SCAN+rVV10 is typically 20 to 30% too narrow, by our tests."], "values": {"refractive_index_at_long_wavelengths": 3.06, "electronic_permittivity": 9.36, "refractive_index_at_589_nm": 4.66, "refractive_index_at_589_nm_by_polarisation": {"across c": 5.26, "along c": 3.16}, "birefringence_at_long_wavelengths": 0.716, "birefringence_at_589_nm": 2.102, "abbe_number": null, "onset_of_direct_absorption_at_1_per_μm_eV": 2.02, "onset_above_band_gap_eV": 0.09, "onset_of_direct_absorption_at_10_per_μm_eV": 2.15, "direct_absorption_at_589_nm_per_μm": 3.8, "efficiency_of_an_ideal_solar_cell_0.5_μm_thick_by_direct_absorption_percent": 21.1}, "structure": {"cell": {"a": 4.253, "c": 22.55}, "sites": [["K", "3a", 0, 0, 0], ["Pa", "3b", 0, 0, 0.5], ["As", "6c", 0, 0, 0.2304]], "relaxed_in": "r²SCAN+rVV10", "starting_structure": "a calculated one from the Alexandria database"}, "ground_state": {"method": "r²SCAN+rVV10", "program": "dft", "energy_above_hull_meV_per_atom": 0, "magnetic_order": "none"}, "notes_on_the_results": {"notes": ["Every transition is moved up by 0.62 eV, which makes the least direct gap 2.01 eV, as in HSE06. The band gap in HSE06 is 1.93 eV, and without phonons nothing is absorbed between the two.", "The transition across r²SCAN+rVV10's least direct gap, at a point near k = (0.19, 0.18, 1.39), is weak: its Kane energy 2|p|²/m is 0.04 eV, as a mean over polarisations (0.06 across c and 0.00 along c). No transition at that point up to 3.0 eV higher has a mean Kane energy of 1 eV.", "Up to 9 eV, the mean ε₂, smoothed by 0.1 eV, has 5 peaks, of which the lowest in energy and the most prominent are 17 at 2.3 eV, 13 at 3.0 eV, 7.0 at 4.9 eV and 7.9 at 6.2 eV.", "Light of 589 nm lies above the direct gap, so the index there is the real part of a complex one, which we haven't tested and which can change fast with the wavelength. The mean index doesn't rise from 656 nm to 486, where it is 3.87 and 2.67, so it has no Abbe number.", "Sunlight (AM1.5G) offers 16.3 mA/cm² above the band gap of 1.93 eV, of which a film 500 nm thick on a mirror, with no reflection at its front, absorbs 14.1 by direct transitions. With only the radiative loss of a perfect absorber with that gap, a film's efficiency would be 21.1%.", "Spin–orbit coupling, which is left out, narrows the band gap by 0.05 eV, but hardly changes the least direct one."]}, "run_times": {"this_property": ["HSE06 single point with band energies (4 atoms, 196 k-points, bands at 7 k-points): 1.7 min on 16 vCPUs (Intel Xeon).", "r²SCAN+rVV10 single point with independent-particle optics (4 atoms, 196 k-points, 60 bands, k·p interpolation between the k-points): 25 s on 4 vCPUs (Intel Xeon).", "r²SCAN+rVV10 single point with independent-particle optics (4 atoms, 196 k-points, 1 k-point for the optics, 20 empty bands): 14 s on 4 vCPUs (Intel Xeon).", "Together these used 30 vCPU-minutes."]}}